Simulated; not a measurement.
{"formula": "Ca2MgBi2", "space_group": "Cmc2_1", "property": "relaxed structure and formation energy", "method": {"name": "r²SCAN+rVV10", "program": "dft", "known_error": "On compounds with a large volume per atom in our tests, it missed measured formation enthalpies by 0.06 eV per atom and volumes by 1.7% on average. Its competing phases and elements may have used one too. Put on one zero, their energies agreed within 0.13 meV per atom in nine of ten, but about one magnetic run in fifty ended in another state."}, "notes": ["A learned potential took the relaxation's first steps, and DFT finished it. No distortion of lower symmetry was looked for, except any that an order of spins or orbitals brings, so the crystal may be unstable against one.", "The values with spin–orbit coupling rest on a further run, with no atom moved. All the others leave it out. In our tests on four compounds of Pb, formation energies lay 0.12 eV per atom below measured enthalpies on average without the coupling, and 0.03 below with it.", "The hull is built from a list of measured and predicted phases of these elements, in the same method. Most of those were relaxed by a learned potential and then loosely by DFT, which in a few left the potential's cell as it was.", "Without spin–orbit coupling, which lowers free atoms of Tl, Pb, Bi and Po, the cohesive energy is too high.", "A label such as Ca1 counts that element's sites, in the structure's order.", "The formation energy is relative to fcc Ca, hcp Mg and rhombohedral Bi.", "Our list of phases has no other structure of this formula, so none was compared.", "Its two gaps alone don't show whether spin–orbit coupling has inverted the bands.", "Without spin–orbit coupling, the gap in r²SCAN+rVV10 of a compound of Pb, Bi or Po can be far wider than the real one, as it is in PbTe and Bi₂Te₃.", "With spin–orbit coupling a gap in r²SCAN+rVV10 is usually too narrow, unless the bands are inverted, so it needn't be nearer the real one than the gap without."], "caution": "Some of these results are doubtful; see the notes after them.", "values": {"formation_energy_eV_per_atom": -0.899, "energy_above_hull_meV_per_atom": 0, "cohesive_energy_eV_per_atom": 3.17, "band_gap_eV": 0.6, "gap_is_direct": false, "least_direct_gap_eV": 0.94, "density_g_per_cm3": 5.6, "volume_Å3_per_atom": 31.0, "magnetic_order": "none", "formation_energy_with_spin_orbit_eV_per_atom": -0.873, "band_gap_with_spin_orbit_eV": 0.13, "least_direct_gap_with_spin_orbit_eV": 0.57, "dimensions_of_bonding": 3, "is_polar": true, "nearest_neighbours_Å": {"Mg–Bi": 2.85, "Ca–Bi": 3.2}, "neighbours": {"Ca1": "5 Bi (1 at 3.20, 2 at 3.24 and 2 at 3.28 Å), 4 Mg (2 at 3.44 and 2 at 3.66 Å) and 3 Ca (2 at 3.81 and 1 at 3.90 Å)", "Ca2": "6 Bi (5 at 3.23 to 3.41 and 1 at 4.07 Å), 3 Mg (1 at 3.75 and 2 at 3.93 Å) and 1 Ca at 3.90 Å", "Mg": "4 Bi (2 at 2.85, 1 at 2.96 and 1 at 3.04 Å) and 5 Ca (2 at 3.44, 2 at 3.66 and 1 at 3.75 Å)", "Bi1": "2 Mg at 2.85 Å (112° apart) and 6 Ca (4 at 3.20 to 3.41 and 2 at 4.07 to 4.09 Å)", "Bi2": "2 Mg at 2.96 and 3.04 Å and 6 Ca (2 at 3.24, 2 at 3.28 and 2 at 3.32 Å)"}, "lowest_mixture_of_other_formulas": [{"formula": "Ca3Bi2", "space_group": "Pnma", "share_of_atoms": 0.5, "formation_energy_eV_per_atom": -1.056, "structure_is_from": "our own calculations"}, {"formula": "CaMg2Bi2", "space_group": "P-3m1", "share_of_atoms": 0.5, "formation_energy_eV_per_atom": -0.698, "structure_is_from": "the Materials Project"}], "energy_above_that_mixture_meV_per_atom": -22}, "structure": {"cell": {"a": 4.726, "b": 17.624, "c": 7.444}, "sites": [["Ca", "4a", 0, 0.023, 0], ["Ca", "4a", 0, 0.1982, 0.3198], ["Mg", "4a", 0, 0.401, 0.1697], ["Bi", "4a", 0, 0.178, 0.7752], ["Bi", "4a", 0, 0.433, 0.7798]], "relaxed_in": "r²SCAN+rVV10", "before_relaxation": {"source": "a calculated one from the Open Quantum Materials Database", "space_group": "Cmc2_1", "cell": {"a": 4.748, "b": 17.615, "c": 7.623}, "sites": [["Ca", "4a", 0, 0.0255, 0], ["Ca", "4a", 0, 0.2, 0.3358], ["Mg", "4a", 0, 0.4036, 0.1673], ["Bi", "4a", 0, 0.1779, 0.7688], ["Bi", "4a", 0, 0.4312, 0.7808]]}}, "notes_on_the_results": {"notes": ["With a gap as narrow as this crystal's, r²SCAN+rVV10 can put the wrong valley lowest, as it does in Ge.", "The relaxed crystal is itself among the listed phases, one from OQMD.", "No moments survive from a start with parallel spins.", "The band gap is indirect, from Γ to the zone-boundary point k = (0, 1, 0). The least direct gap lies at a point near k = (0, 0.5, 0). Here k is in the reciprocal axes of the conventional cell."]}, "run_times": {"relaxation_and_ground_state": ["The learned potential PET-MAD, first guess at the structure, which DFT may not use (10 atoms): 11 s on 4 vCPUs (Intel Xeon).", "r²SCAN+rVV10 single point, 3 runs (10 atoms): from 15 s (48 k-points) to 19 s (144 k-points) on 4 vCPUs (AMD EPYC), summing to 50 s.", "r²SCAN+rVV10 relaxation (10 atoms, 60 k-points, 5 steps): 13 s on 16 vCPUs (AMD EPYC).", "r²SCAN+rVV10 single point with band energies, 2 runs (10 atoms, 120 k-points): 12 s (bands at 24 k-points) and 19 s (bands at 102 k-points) on 16 vCPUs (AMD EPYC).", "r²SCAN+rVV10 single point with band energies (10 atoms, 120 k-points, bands at 14 k-points): 31 s on 4 vCPUs (AMD EPYC).", "r²SCAN+rVV10+SOC single point with band energies, 2 runs (10 atoms, 48 k-points): 19 s (with a search for the band edges over many further k-points) and 22 s (bands at 13 k-points) on 16 vCPUs (AMD EPYC).", "Together these used 29 vCPU-minutes."]}}